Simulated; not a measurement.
{"material": "amorphous SiO₂/largely crystalline HfO₂ with an oxide layer of Ta", "family": "dipole layers between amorphous silica and largely crystalline hafnia", "design": {"dopant": "Ta", "codopant": null, "share": 50}, "added_cations_1e14_per_cm2": {"Ta": 7.26}, "method": "Learned potentials made this structure. NEP89 quenched the two films, and PET-MAD relaxed them, and then, with every mass set to 25 u, melted the middle of the stack at 5000 K, held it at 3200 K for 4.5 ps, cooled it to 1400 K in 9 ps and then to 100 K, and relaxed it. r²SCAN at 500 eV (PAW, Γ point, dipole correction) then relaxed it for up to 12 steps, towards 0.12 eV/Å. Atoms tagged 0 stayed where the potentials put them, and those tagged 2 moved as one body. The undoped stacks' and crystalline oxides' values were calculated beforehand in the DFT code, with the same PAW files. A threshold shift is the vacuum step of a blank, which is the same stack with a layer of HfO₂, less this stack's.", "check_against_measurements": "This method missed its check: for six elements, differences between mean shifts were 0.32 V off, where 0.25 was allowed and predicting no change gives 0.44. That supports a large change's direction, and not its size. The other quantities are unchecked.", "limits": "There is no silicon channel, gate metal or fixed charge, and the layer was put at the interface by hand. The potentials have no explicit long-range electrostatics. PET-MAD's energies favour large dipoles more than r²SCAN's do, so it probably exaggerates differences between layers. The slab's free faces can set its gap. The melt's height is fixed by an assumed volume for each oxide, which the added thickness mostly repeats.", "note": "This is one small glass. Its step scatters from glass to glass by 0.6 to 1.2 V, depending on the layer, so only the mean of many is a prediction. A state's shares are as the DFT code divides it among the atoms, and another division would give other shares.", "zero_of_the_shifts": "The blank only adds HfO₂ to HfO₂, which should shift nothing, yet its vacuum step lies 0.26 ± 0.05 V from that of the stack with no layer, for an unknown cause. So the zero of these shifts is unsure by about that much, and those from the blank were mostly more negative than the measured ones. This layer's mean shift is negative from the blank and positive from the stack with no layer, so the calculation doesn't show which way it moves a threshold.", "threshold_shift_of_all_cells_V": {"mean": -0.119, "standard_error": 0.067, "cells": 127, "mean_from_the_stack_with_no_layer": 0.142}, "r2SCAN": {"vacuum_step_hafnia_less_silica_eV": -0.787, "slab_gap_eV": 3.807, "highest_filled_state_shares": {"O": 0.95, "Si": 0.0, "Hf": 0.05, "Ta": 0.0}, "lowest_empty_state_shares": {"O": 0.34, "Si": 0.01, "Hf": 0.02, "Ta": 0.63}, "threshold_shift_V": -0.489, "largest_force_left_eV_per_angstrom": 0.087, "dopants": {"Ta": {"effective_coordination_number": 4.72, "oxygen_bond_angstrom": 1.918, "share_of_its_oxygens_on_Si": 0.42, "share_of_its_oxygens_on_Hf": 0.39}}, "Si_O_Si_bridges": 41, "oxygens_on_one_Si": 15, "O_O_bonds": 0}, "structure_from_the_learned_potentials": {"cell_angstrom": [10.5, 10.5, 30.0], "elements": "O O O O O O Si O Si Si Si O O O O O Si Si Si O O O O O O Si Si Si O O O Si O O O O Si O O O O Si O O O O Si Si O O Si Si O O Si O O O O O Si Si Si Si O O O Si O O O Si O O Hf O O Hf Hf Hf O O O Hf O O O O Hf O O O Hf O O Hf O O O O Hf O Hf O O Hf O O O O O O Hf Hf Hf O Hf Hf O O O Hf Hf O Hf O O O Hf O Hf O O O O O O O O Hf Hf O O Hf O Ta O O Ta O O O O O Ta O O O O O Ta Ta O Ta O O Ta Ta O O O O", "tags": "0100011001001011101011011001110111101000011011110111000011000001101010102222111211211221221221212221112212222111221111111222111212112121212222111111111111111111111111111111", "positions_angstrom": [[2.609, 7.785, 8.384], [7.171, 3.913, 11.3], [5.663, 5.964, 8.601], [4.306, 8.141, 6.436], [8.296, 1.01, 6.273], [8.968, 8.722, 11.419], [5.398, 1.861, 14.079], [8.242, 5.737, 7.596], [5.286, 4.387, 8.535], [0.165, 3.353, 16.551], [10.488, 8.053, 6.55], [6.395, 3.799, 7.526], [4.042, 2.028, 14.956], [2.153, 3.563, 5.816], [5.133, 3.789, 10.032], [1.308, 9.861, 9.492], [2.494, 4.999, 11.569], [8.825, 5.439, 6.11], [1.274, 8.274, 9.162], [3.838, 4.085, 7.873], [4.759, 0.641, 10.622], [3.175, 6.614, 11.773], [0.274, 1.742, 6.106], [5.611, 2.893, 12.858], [4.394, 8.861, 11.923], [6.728, 1.001, 6.603], [0.624, 3.317, 6.35], [1.643, 10.036, 13.52], [7.727, 6.919, 9.896], [9.724, 0.572, 10.789], [6.477, 1.127, 8.231], [5.809, 0.188, 9.428], [8.856, 6.103, 12.115], [7.138, 10.209, 10.275], [3.589, 3.977, 12.027], [6.797, 8.0, 7.62], [0.821, 3.537, 9.484], [1.538, 8.068, 6.032], [9.853, 0.628, 8.301], [2.889, 5.972, 6.361], [6.051, 10.086, 6.179], [1.588, 7.214, 12.021], [1.18, 1.978, 9.761], [4.785, 4.361, 5.456], [2.733, 0.223, 12.519], [1.912, 4.562, 10.115], [4.298, 10.48, 12.067], [0.299, 0.626, 9.599], [9.567, 6.902, 5.812], [9.907, 3.87, 10.232], [8.415, 10.263, 11.303], [8.105, 7.36, 11.404], [9.976, 4.324, 5.781], [4.895, 9.647, 8.501], [7.15, 6.618, 8.414], [6.222, 2.207, 5.619], [0.308, 0.494, 13.529], [1.032, 7.51, 10.554], [7.487, 4.775, 5.347], [0.604, 3.731, 7.905], [3.409, 4.463, 6.339], [5.507, 8.925, 7.182], [6.265, 3.812, 5.905], [5.316, 3.962, 11.674], [1.411, 8.466, 12.986], [0.049, 7.833, 8.202], [8.104, 0.47, 12.72], [2.859, 7.511, 6.801], [9.222, 2.971, 13.049], [9.984, 9.557, 6.201], [6.74, 1.983, 15.067], [9.77, 0.587, 6.694], [8.888, 3.582, 22.639], [1.895, 8.833, 22.646], [7.139, 10.247, 23.124], [3.639, 1.187, 24.653], [9.102, 1.838, 19.816], [3.629, 0.849, 19.446], [2.016, 3.661, 20.345], [5.39, 2.334, 24.227], [1.356, 7.729, 17.248], [5.343, 7.412, 18.65], [3.644, 8.878, 24.604], [0.144, 0.848, 18.995], [0.143, 7.603, 20.033], [1.892, 6.111, 22.836], [7.141, 6.438, 24.648], [7.27, 7.519, 20.18], [7.14, 4.997, 23.123], [1.891, 3.583, 22.642], [5.616, 2.095, 18.711], [5.393, 3.58, 22.64], [3.64, 10.246, 23.128], [3.845, 6.219, 16.933], [8.89, 8.831, 22.642], [7.1, 5.975, 18.673], [0.142, 6.438, 24.65], [5.389, 0.86, 22.838], [7.141, 1.188, 24.649], [4.958, 7.414, 14.528], [0.051, 6.325, 18.151], [9.07, 7.757, 17.51], [8.889, 2.335, 24.224], [3.642, 3.629, 24.598], [0.168, 4.292, 21.012], [1.893, 7.582, 24.228], [1.891, 0.861, 22.838], [0.14, 1.189, 24.651], [3.642, 6.436, 24.649], [3.878, 2.273, 20.779], [0.259, 2.585, 17.96], [3.639, 4.818, 20.94], [0.14, 10.248, 23.127], [3.641, 4.997, 23.122], [8.94, 8.595, 20.564], [5.388, 10.175, 19.256], [5.425, 3.515, 20.522], [3.671, 5.9, 18.9], [7.132, 4.842, 20.99], [1.67, 5.481, 19.123], [7.014, 2.34, 20.87], [5.391, 7.583, 24.224], [1.891, 2.334, 24.226], [0.14, 8.879, 24.602], [5.375, 8.577, 20.399], [3.577, 9.957, 21.019], [5.438, 4.911, 19.058], [8.89, 0.858, 22.836], [1.828, 8.656, 20.576], [5.389, 8.832, 22.639], [7.197, 0.842, 19.578], [7.179, 9.918, 21.057], [5.391, 6.109, 22.834], [0.131, 10.012, 20.965], [7.138, 8.88, 24.599], [0.159, 10.267, 17.244], [7.141, 3.631, 24.6], [3.47, 7.496, 20.269], [0.138, 3.63, 24.597], [0.14, 4.998, 23.124], [8.891, 7.583, 24.227], [8.891, 6.11, 22.836], [9.024, 5.46, 19.238], [8.796, 3.738, 20.487], [7.622, 3.85, 17.892], [5.07, 7.263, 12.705], [6.823, 7.772, 12.316], [2.05, 9.85, 18.956], [6.623, 2.599, 17.039], [5.505, 5.522, 12.202], [8.805, 10.246, 15.29], [3.847, 8.928, 16.905], [1.685, 3.319, 15.872], [1.173, 5.639, 12.391], [5.19, 7.501, 16.571], [6.722, 8.935, 16.693], [2.026, 9.834, 15.062], [8.751, 9.896, 19.017], [9.687, 2.464, 15.561], [3.137, 3.584, 18.42], [3.298, 2.758, 16.648], [8.446, 9.49, 17.025], [7.6, 0.93, 17.499], [8.863, 4.214, 11.756], [3.041, 1.05, 17.398], [10.336, 4.919, 16.764], [2.002, 9.412, 16.942], [9.188, 1.219, 14.166], [6.653, 6.296, 16.767], [5.075, 3.565, 16.597], [5.252, 0.423, 13.294], [1.679, 1.694, 19.955]]}, "structure_after_r2SCAN": {"cell_angstrom": [10.5, 10.5, 30.0], "elements": "O O O O O O Si O Si Si Si O O O O O Si Si Si O O O O O O Si Si Si O O O Si O O O O Si O O O O Si O O O O Si Si O O Si Si O O Si O O O O O Si Si Si Si O O O Si O O O Si O O Hf O O Hf Hf Hf O O O Hf O O O O Hf O O O Hf O O Hf O O O O Hf O Hf O O Hf O O O O O O Hf Hf Hf O Hf Hf O O O Hf Hf O Hf O O O Hf O Hf O O O O O O O O Hf Hf O O Hf O Ta O O Ta O O O O O Ta O O O O O Ta Ta O Ta O O Ta Ta O O O O", "tags": "0100011001001011101011011001110111101000011011110111000011000001101010102222111211211221221221212221112212222111221111111222111212112121212222111111111111111111111111111111", "positions_angstrom": [[2.609, 7.785, 8.384], [7.274, 3.915, 11.192], [5.663, 5.964, 8.601], [4.306, 8.141, 6.436], [8.296, 1.01, 6.273], [9.048, 8.69, 11.306], [5.618, 1.606, 13.849], [8.242, 5.737, 7.596], [5.286, 4.387, 8.535], [0.354, 3.066, 16.358], [10.488, 8.053, 6.55], [6.395, 3.799, 7.526], [4.256, 1.795, 14.703], [2.153, 3.563, 5.816], [5.18, 3.722, 9.992], [1.266, 9.776, 9.573], [2.617, 4.834, 11.559], [8.825, 5.439, 6.11], [1.268, 8.207, 9.181], [3.838, 4.085, 7.873], [4.774, 0.65, 10.551], [3.241, 6.46, 11.67], [0.274, 1.742, 6.106], [5.811, 2.696, 12.682], [4.43, 8.732, 11.642], [6.728, 1.001, 6.603], [0.624, 3.317, 6.35], [1.676, 9.901, 13.335], [7.767, 6.878, 9.873], [9.699, 0.595, 10.744], [6.477, 1.127, 8.231], [5.826, 0.172, 9.397], [8.985, 6.077, 12.068], [7.148, 10.122, 10.192], [3.721, 3.838, 12.059], [6.797, 8.0, 7.62], [0.896, 3.459, 9.465], [1.538, 8.068, 6.032], [9.853, 0.628, 8.301], [2.889, 5.972, 6.361], [6.051, 10.086, 6.179], [1.647, 7.03, 11.947], [1.248, 1.893, 9.69], [4.785, 4.361, 5.456], [2.769, 0.084, 12.34], [2.05, 4.401, 10.102], [4.324, 10.332, 11.904], [0.307, 0.582, 9.59], [9.567, 6.902, 5.812], [10.016, 3.8, 10.251], [8.428, 10.203, 11.203], [8.204, 7.315, 11.365], [9.976, 4.324, 5.781], [4.895, 9.647, 8.501], [7.15, 6.618, 8.414], [6.222, 2.207, 5.619], [0.336, 0.338, 13.327], [1.052, 7.306, 10.49], [7.487, 4.775, 5.347], [0.604, 3.731, 7.905], [3.409, 4.463, 6.339], [5.507, 8.925, 7.182], [6.265, 3.812, 5.905], [5.443, 3.856, 11.616], [1.45, 8.314, 12.859], [0.049, 7.833, 8.202], [8.06, 0.381, 12.607], [2.859, 7.511, 6.801], [9.24, 2.886, 13.014], [9.984, 9.557, 6.201], [6.99, 1.669, 14.809], [9.77, 0.587, 6.694], [9.079, 3.226, 22.305], [2.086, 8.477, 22.312], [7.329, 9.89, 22.791], [3.829, 0.831, 24.319], [9.289, 1.477, 19.55], [3.834, 0.508, 19.143], [2.18, 3.323, 20.021], [5.581, 1.978, 23.893], [1.515, 7.435, 16.864], [5.523, 7.102, 18.362], [3.834, 8.522, 24.27], [0.337, 0.518, 18.749], [0.351, 7.294, 19.698], [2.082, 5.755, 22.503], [7.332, 6.081, 24.315], [7.452, 7.195, 19.885], [7.331, 4.64, 22.789], [2.082, 3.227, 22.308], [5.803, 1.767, 18.405], [5.584, 3.224, 22.306], [3.83, 9.89, 22.794], [4.02, 5.91, 16.631], [9.081, 8.475, 22.309], [7.29, 5.669, 18.399], [0.332, 6.081, 24.317], [5.58, 0.503, 22.505], [7.331, 0.832, 24.315], [5.0, 7.306, 14.33], [0.248, 6.035, 17.837], [9.257, 7.455, 17.211], [9.08, 1.978, 23.89], [3.832, 3.273, 24.264], [0.347, 3.946, 20.674], [2.083, 7.226, 23.895], [2.081, 0.505, 22.504], [0.33, 0.833, 24.317], [3.833, 6.079, 24.315], [4.087, 1.925, 20.46], [0.471, 2.365, 17.804], [3.815, 4.472, 20.612], [0.331, 9.892, 22.793], [3.831, 4.64, 22.789], [9.135, 8.241, 20.244], [5.592, 9.841, 18.953], [5.605, 3.191, 20.199], [3.852, 5.563, 18.595], [7.329, 4.514, 20.646], [1.845, 5.179, 18.8], [7.197, 2.015, 20.554], [5.582, 7.227, 23.891], [2.081, 1.978, 23.893], [0.33, 8.523, 24.268], [5.561, 8.256, 20.103], [3.774, 9.61, 20.694], [5.626, 4.604, 18.752], [9.081, 0.502, 22.502], [2.031, 8.313, 20.26], [5.579, 8.475, 22.306], [7.387, 0.509, 19.297], [7.373, 9.571, 20.74], [5.582, 5.752, 22.5], [0.318, 9.678, 20.633], [7.329, 8.524, 24.265], [0.336, 9.991, 16.997], [7.331, 3.274, 24.267], [3.653, 7.158, 19.965], [0.328, 3.274, 24.264], [0.331, 4.642, 22.79], [9.082, 7.227, 23.894], [9.082, 5.754, 22.503], [9.232, 5.209, 18.939], [8.98, 3.41, 20.117], [7.854, 3.498, 17.784], [5.144, 7.181, 12.524], [6.909, 7.726, 12.25], [2.243, 9.526, 18.65], [6.842, 2.317, 16.818], [5.597, 5.42, 12.133], [8.963, 9.946, 15.025], [4.015, 8.646, 16.664], [1.842, 2.981, 15.625], [1.278, 5.457, 12.373], [5.362, 7.213, 16.328], [6.901, 8.623, 16.414], [2.17, 9.719, 14.84], [8.92, 9.562, 18.722], [9.793, 2.18, 15.464], [3.353, 3.317, 18.126], [3.497, 2.481, 16.37], [8.616, 9.18, 16.747], [7.788, 0.621, 17.217], [8.95, 4.165, 11.742], [3.246, 0.784, 17.116], [10.508, 4.632, 16.458], [2.181, 9.119, 16.663], [9.204, 1.037, 14.032], [6.818, 5.982, 16.481], [5.32, 3.271, 16.336], [5.356, 0.179, 13.097], [1.9, 1.347, 19.666]]}, "run_times": ["melt and quench of 2 cells with the learned potential PET-MAD, 64 runs (172 atoms): 2,169 to 5,211 s each on 4 vCPUs (AMD EPYC, Intel Xeon).", "r²SCAN relaxation, 128 runs (172 atoms): 123 to 933 s each on 16 vCPUs (AMD EPYC, Intel Xeon).", "HSE06 single point, 4 runs (172 atoms): 501 to 856 s each on 16 vCPUs (AMD EPYC, Intel Xeon)."]}